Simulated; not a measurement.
{"formula": "PbSnTe2", "space_group": "R3m", "property": "surface energy and band edges", "of": {"face": "(1 0 -1 4)", "terminations": ["Te, with Pb at 0.28 Å beneath it as cut", "Te, with Sn at 1.01 Å beneath it as cut"]}, "method": {"name": "r²SCAN+rVV10 on a slab, with HSE06 for the band edges that are marked so", "program": "dft", "known_error": "In our tests on ten faces, ionisation energies were on average 0.4 eV off in HSE06 and 0.8 in r²SCAN, and up to 1.1 and 1.7 too low (MgO), and seven faces' affinities 0.3 and 0.4 eV off on average, and up to 0.9 and 1.2; the surface energy is untested."}, "notes": ["Layers, chains or molecules can stay where the learned potential left them, with forces under the limit, so the outer atoms' moves are unsure.", "The cut breaks 9.5 Sn–Te (3.03 to 3.33 Å) and 2.4 Pb–Te (3.10 Å) bonds per nm², besides 2.4 Pb–Te (3.60 Å) contacts, for the two new faces together.", "The slab's two sides differ, so its energy and stress are their means, and any pair of numbers is in the order of the terminations.", "The slab is bare and stoichiometric. A learned potential (PET-OMat) chose its cut and starting positions, from which r²SCAN+rVV10 relaxed it, with its middle held. A reconstruction may have been missed.", "The remaining notes are on the crystal's structure and ground state.", "Without spin–orbit coupling, the gap in r²SCAN+rVV10 of a compound of Pb, Bi or Po can be far wider than the real one, as it is in PbTe and Bi₂Te₃.", "With spin–orbit coupling a gap in r²SCAN+rVV10 is usually too narrow, so it needn't be nearer the real one than the gap without."], "caution": "Some of these results are doubtful; see the notes after them.", "values": {"mean_surface_energy_J_per_m2": 0.47, "ionisation_energy_eV": [4.03, 4.96], "electron_affinity_eV": [3.7, 4.62], "ionisation_energy_hse06_eV": [4.03, 5.01], "electron_affinity_hse06_eV": [3.51, 4.49], "mean_tensile_surface_stress_averaged_over_directions_N_per_m": 0.5, "outer_atoms_move_out_from_slab_middle_A": [{"Te": -0.26}, {"Te": 0.01}]}, "structure": {"cell": {"a": 4.42, "c": 24.235}, "sites": [["Pb", "3a", 0, 0, 0], ["Sn", "3a", 0, 0, 0.172], ["Te", "3a", 0, 0, 0.5937], ["Te", "3a", 0, 0, 0.7713]], "relaxed_in": "r²SCAN+rVV10", "starting_structure": "a calculated one from the Alexandria database", "slab": {"atoms": 28, "thickness_A": 22.7, "surface_cell": {"a": 4.42, "b": 9.56, "gamma": 90.0}}}, "ground_state": {"method": "r²SCAN+rVV10", "program": "dft", "energy_above_hull_meV_per_atom": 58, "magnetic_order": "none"}, "notes_on_the_results": {"notes": ["The values leave out spin–orbit coupling, which takes the crystal's gap from 0.33 to 0.00 eV, and can move both band edges. If it inverts the bands, the real face may have states that cross the gap.", "Another cut of this face gives 0.41 J/m², as the mean of its two sides.", "The remaining notes are on the crystal's structure and ground state.", "Another structure of this formula, one from the Materials Project in space group R-3m, lies 53 meV per atom below the crystal."]}, "run_times": {"this_property": ["The learned potential PET-OMat, first guess at the structure, which DFT may not use (4 atoms): 7 s on 4 vCPUs (Intel Xeon).", "The learned potential PET-OMat, screening and relaxations of candidate slabs, 6 runs (at most 128 atoms): from 18 s (1 face) to 3.3 min (12 faces) on 16 vCPUs, summing to 5.7 min.", "r²SCAN+rVV10 single point, 33 runs: from 15 s (12 atoms, 169 k-points, cell with vacuum) to 3.7 min (24 atoms, 91 k-points, cell with vacuum) on 16 vCPUs, summing to 31 min.", "r²SCAN+rVV10 single point, 18 runs: from 10 s (4 atoms, 245 k-points) to 1.7 min (4 atoms, 1,716 k-points) on 4 vCPUs (AMD EPYC), summing to 11 min.", "r²SCAN+rVV10 relaxation in a fixed cell, 9 runs (cell with vacuum): from 34 s (20 atoms, 15 k-points, 7 steps) to 78 s (40 atoms, 10 k-points, 8 steps) on 16 vCPUs (AMD EPYC), summing to 7.2 min.", "r²SCAN+rVV10 single point with band energies, 4 runs (21 k-points, bands at 21 k-points, cell with vacuum): from 43 s (28 atoms) to 1.7 min (40 atoms) on 16 vCPUs, summing to 4.9 min.", "r²SCAN+rVV10 single point with band energies, 2 runs (4 atoms, bands at 1 k-point): 6 s (108 k-points) and 8 s (196 k-points) on 4 vCPUs (AMD EPYC).", "HSE06 single point with band energies (4 atoms, 108 k-points, bands at 9 k-points): 20 s on 16 vCPUs (AMD EPYC).", "HSE06 single point, 4 runs (8 k-points, cell with vacuum): from 7.0 min (20 atoms) to 23 min (28 atoms) on 16 vCPUs (AMD EPYC), summing to 60 min.", "Together these used 30 vCPU-hours.", "These runs were for 13 cuts of its faces together."]}}